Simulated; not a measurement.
{"formula": "Bi2SF4", "space_group": "P4_2/mnm", "property": "large polarons", "method": {"name": "r²SCAN, by Fröhlich's model and Feynman's solution of it, from the band masses, the Born charges and the vibrations at Γ", "program": "dft", "known_error": "In our tests on six simple semiconductors and halides, the electrons' coupling lay within 20% of the value that follows from measurements in five (listed by Devreese, arXiv:cond-mat/0004497) and was half of it in CuCl (whose measured phonon we took from memory), and holes, edges of d or f bands and compounds of Pb, Bi or Po weren't tested."}, "notes": ["Spin–orbit coupling is left out. Where an edge is made of the levels of Bi, other than s levels, it can change that carrier's mass severalfold, and the other values change with the mass.", "Masses are in electron masses, at the polar phonons' energy from each band edge, and α is the Fröhlich coupling. The model leaves out short-range forces, which can trap a carrier whatever its α.", "The remaining notes are on the crystal's structure and ground state.", "Without spin–orbit coupling, the gap in r²SCAN of a compound of Pb, Bi or Po can be far wider than the real one, as it is in PbTe and Bi₂Te₃.", "With spin–orbit coupling a gap in r²SCAN is usually too narrow, so it needn't be nearer the real one than the gap without."], "caution": "Some of these results are doubtful; see the notes after them.", "structure": {"cell": {"a": 7.305, "c": 3.895}, "sites": [["Bi", "4f", 0.2839, 0.2839, 0], ["S", "2a", 0, 0, 0], ["F", "8i", 0.1642, 0.5899, 0]], "relaxed_in": "r²SCAN", "starting_structure": "a calculated one from the Alexandria database"}, "values": {"electron_frohlich_coupling": null, "electron_polaron_binding_meV": null, "electron_polaron_mass_m_e": null, "hole_frohlich_coupling": null, "hole_polaron_binding_meV": null, "hole_polaron_mass_m_e": null, "mean_longitudinal_polar_phonon_meV": null}, "ground_state": {"method": "r²SCAN", "program": "dft", "energy_above_hull_meV_per_atom": 52, "magnetic_order": "none"}, "notes_on_the_results": {"notes": ["A vibration at Γ is imaginary, at 89i cm⁻¹, so the crystal would distort. That vibration's kinetic energy is 45% S, 29% Bi and 26% F.", "ε∞ is 7.35. What follows is for the undistorted crystal, and leaves out any vibration that stays imaginary with the long wave's own field. By the others, 1/ε∞ − 1/ε₀, as a mean over directions, is 0.147. The longitudinal polar modes that screen most lie between 34 and 45 meV. Of all this, only ε∞ counts as a value.", "Electrons, at Γ: the conductivity mass is 0.19, and α uses ⟨√m⟩² = 0.19. Summed over the polar modes, α is 1.20, and with a mean phonon of 40 meV the length √(ħ/2mω) is 22.5 Å. The polaron is bound by 48.1 meV, and its mass is 0.23. None of these numbers for the electrons counts as a value, since the crystal would distort.", "Holes, at M: the conductivity mass is 0.38, and α uses ⟨√m⟩² = 0.57, over 2 bands. Summed over the polar modes, α is 2.06, and with a mean phonon of 39 meV the length √(ħ/2mω) is 13.1 Å. The polaron is bound by 83.7 meV, and its mass is 0.60. With the band's anisotropy, the coupling is taken to add to the polaron's mass as α = 2.35 would in a round band. The bands' mixing, which is left out, would make the polaron heavier. By direction and band, the masses run from about 0.15 to 4.6 or more, so one mass stands for them only roughly. None of these numbers for the holes counts as a value, since the crystal would distort."]}, "run_times": {"this_property": ["r²SCAN DFPT Γ-point phonons, permittivity and Born charges with their ground state (14 atoms, 72 k-points, 396-point k-mesh for the density and further k-points of its own for the field's response): 81 s on 16 vCPUs (Intel Xeon).", "r²SCAN single point with band energies, 3 runs (14 atoms, 48 k-points): from 7 s (bands at 4 k-points) to 14 s (bands at 49 k-points) on 4 vCPUs (Intel Xeon), summing to 35 s.", "Together these used 24 vCPU-minutes."]}}